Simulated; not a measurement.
{"fragment": "Si2H6", "formula": "Si2H6", "covered_by": "N(CH3)2*, 6 in the cell, or 3.9 a nm²", "face": "TaSi₂(10-12)", "about": "Part of a network of reactions for the thermal atomic layer deposition of TaSi2 on itself. The slab was cut from the crystal at rev-vdW-DF2's lattice (a = 4.800, c = 6.586 Å), and is 7.6 Å thick, with its lowest 52% of atoms held and Si outermost. In rev-vdW-DF2 it had the lowest surface energy of 24 endings of 6 low-index faces that aren't polar, each in its smallest cell, at chemical potentials midway between those of the film's equilibria with its two neighbouring solids. In rev-vdW-DF2's tests of this slab with Cl, CO and an adatom, a finer k-mesh than the energies' moved an energy of adsorption by up to 0.009 eV (0.6%), a wider cell (where the site was the same) by 0.01 eV (0.7%), and more held layers by 0.06 eV (3.8%), where the percentages are of those energies' mean size.", "method": "Plane-wave PAW DFT in our DFT code. rev-vdW-DF2 made the structures and vibrations, from starts that learned potentials proposed, and r²SCAN+rVV10, optB88-vdW and RPBE are single points on those structures. optB88-vdW is close kin to rev-vdW-DF2, so their agreement shows little. RPBE has no dispersion, so it binds large fragments too weakly, to the slab and to each other. A star marks what is adsorbed. Energies are electronic, with no zero-point energy unless they say so. PET-MAD ran with D3 dispersion. The slab is Ta27Si60, with its lowest 45 atoms held, in a cell of 1.53 nm² by 27.5 Å, with a dipole correction. Its k-mesh is 2×2 shifted for structures and 3×3 shifted for energies, which are extrapolated from a Gaussian smearing of 0.2 eV. Each energy had a search for lower electronic states. rev-vdW-DF2's also tested for a magnet, and the other methods have spin only where it found one. In a bond or a structure the slab's atoms are marked (s) and the layer's (l), and z is from the slab's highest atom under the layer alone. Atoms count as bonded within 1.22 times the sum of their covalent radii plus 0.1 Å, and hollows of different stacking aren't told apart. Wavenumbers are with the slab held still, so by the reduced mass the stretch of a bond to one of its atoms is too low, by up to about half where that atom is much the lighter. The layer is held still too, so the stretch of a heavy atom's bond to one of its light atoms can be several times too low. The layer's copies are spectators, and whatever the equation names is added to them. Every structure has that same count, which stay whole on the slab but are arranged anew, and its energy is taken against the layer alone, as its own search arranged it, which needn't be the lowest way. What is added can squeeze the spectators into the rest of a small cell, which can cost more than on a wide face at this coverage. Only a metal atom that is added, bare or in a complex, may bond to spectators, and not if one of its ligands is their like. Any other bond to one counts as another species, and so as another step. Whether such a layer would form, or last at a process's temperature, isn't tested here.", "the_layer_alone_in_rev-vdW-DF2": {"copies_by_their_bonds": {"N to 1 Si and 1 Ta": 3, "N to 1 Si": 3}}, "known_errors": ["Against 9 binding energies of H, O and small molecules on Ru, Rh and Ir, derived from measurements, the mean absolute error was 0.33 eV (29% of the mean size) in rev-vdW-DF2, 0.49 (43%) in r²SCAN+rVV10, 0.33 (29%) in optB88-vdW and 0.29 (25%) in RPBE. In rev-vdW-DF2, all of them were too strong. RPBE's error is mostly that of NH₃ and two alkanes, which it binds too weakly or not at all. In rev-vdW-DF2, 7 differences between them of over 0.2 eV (0.61 on average) were 25% off, and 100% had the right sign. So rev-vdW-DF2 missed our pass mark (0.2 eV and 25%, with differences under 50% off and 85% right in sign). Trends between faces are barely tested. No measured case had a halogen, a precursor or a large ligand, or was on Mo or a compound.", "That check is of clean faces. Among spectators only two values were checked, water's binding among O on Ru and CO's barrier to burning among O on Rh (with 0.44 of a layer, against the measured 0.5), and the mean absolute error was 0.18 eV (20% of the mean size) in rev-vdW-DF2, 0.33 (37%) in r²SCAN+rVV10, 0.18 (21%) in optB88-vdW and 0.27 (30%) in RPBE. These are too few for a pass.", "A lower arrangement may exist. A fragment that is no step's reactant has seldom had such a start.", "Of 161 random states and tops on covered faces, a search twice as long from another seed found one lower by over 0.1 eV for 29 (18%), by 1.12 eV at most, and only a higher one for 25. It found one for 1 of the 2 that had none.", "In 14 random cases with no spin in the narrower cells, VASP's r²SCAN+rVV10 gave the saddles' heights over their two ends within 0.008 eV of this program's on average (1.0% of their mean size), and 0.04 eV at worst."], "search": "The learned potential PET-MAD relaxed 56 starts, and then 32 changes to the lowest. The starts brought the free molecule down onto the layer or into a hole in it, or took its poses from the clean face, so a lower form may lie behind a barrier. Some were set aside, as one of the slab's atoms left its site (3 starts); it broke up (1 start). Another learned potential relaxed the lowest again. DFT relaxed 5 of the proposed structures.", "reaction": "Si2H6(g) → Si2H6*", "its_energy_eV": {"covered": {"rev-vdW-DF2": -0.33, "r²SCAN+rVV10": -0.34, "optB88-vdW": -0.45, "RPBE": 0.22, "range": "0.67 eV, 200% of their mean size (0.12 eV without RPBE)", "signs": "differ, but only by RPBE's"}}, "in_rev-vdW-DF2": {"bonded": "it lies clear of the slab", "bonded_on_the_clean_face": "Si to 1 Si and 2 Ta; H to 1 Ta; Si to 1 Si and 1 Ta; H to 1 Si", "bonds_to_the_slab_Å": "none, and the nearest contact is 3.48 Å", "own_bonds_Å": {"Si1–H2": 1.5, "Si1–H3": 1.5, "Si1–H4": 1.49, "Si1–Si5": 2.35, "Si5–H6": 1.5, "Si5–H7": 1.49, "Si5–H8": 1.49}, "bader_charge_e": 0.0, "bader_charges_e": {"Si1": 1.95, "H2": -0.65, "H3": -0.65, "H4": -0.63, "Si5": 1.92, "H6": -0.65, "H7": -0.65, "H8": -0.65}, "work_function_eV": {"the_layer_alone": 3.4, "with_it": 3.45}, "wavenumbers_cm-1": "32 40 50 58 87 120 173 363 386 418 608 618 812 887 904 908 923 923 2136 2144 2146 2153 2155 2163", "to_the_nearest_spectators_Å": ["H2–H(l) 3.08", "Si1–H(l) 3.10", "Si1–H(l) 3.11"], "structure_Å": "Si1 0.00 0.00 4.30; H2 -0.95 -1.15 4.34; H3 1.28 -0.41 4.95; H4 0.27 0.34 2.87; Si5 -0.93 1.82 5.45; H6 -2.26 2.18 4.88; H7 -0.04 3.02 5.35; H8 -1.11 1.48 6.89; H(l) -2.41 -3.43 2.87; H(l) 0.23 -2.14 2.07; H(l) -2.44 0.24 2.38"}, "notes": ["Si2H6* is bound differently on the clean face (Si to 1 Si and 2 Ta; H to 1 Ta; Si to 1 Si and 1 Ta; H to 1 Si), so the two faces' values are of unlike states."], "doubts": ["Some of these results are doubtful; see the notes after them."], "notes_on_the_results": {"doubts": ["In rev-vdW-DF2 1 of 5 starts of Si2H6* didn't stay as they were. The lowest of those became SiH3SiH2* + H*, 0.22 eV above the given state, which may be short-lived.", "On PET-MAD 13 of 40 starts of Si2H6* on the clean face broke up, so it may split as it lands. Its state is only the lowest that stayed whole."]}, "run_times": ["a search for a fragment's layers with the learned potential PET-MAD (195 atoms): 5,855 s on 16 vCPUs (Intel Xeon).", "anneals by molecular dynamics, and relaxations with a learned potential, and not DFT (141 atoms): 106 s on one shared H100.", "relaxations with a learned potential, and not DFT, 2 runs (141 to 149 atoms): 1 to 2 s each on one shared H100.", "rev-vdW-DF2 relaxation of a slab in our DFT code, 9 runs (141 to 149 atoms): 194 to 987 s each on 16 vCPUs (AMD EPYC, Intel Xeon).", "rev-vdW-DF2 single point on a slab in our DFT code, with a search for lower electronic states, 5 runs (141 to 149 atoms): 49 to 672 s each on 16 vCPUs (AMD EPYC, Intel Xeon).", "a search for a fragment's poses with the learned potential PET-MAD (95 atoms): 487 s on 16 vCPUs (AMD EPYC).", "a search for a fragment's poses among spectators with the learned potential PET-MAD (149 atoms): 1,075 s on 16 vCPUs (Intel Xeon).", "r²SCAN+rVV10 single point on a slab in our DFT code, with a search for lower electronic states, 3 runs (141 to 149 atoms): 226 to 925 s each on 16 vCPUs (AMD EPYC, Intel Xeon).", "optB88-vdW single point on a slab in our DFT code, with a search for lower electronic states, 3 runs (141 to 149 atoms): 87 to 157 s each on 16 vCPUs (AMD EPYC).", "RPBE single point on a slab in our DFT code, with a search for lower electronic states, 3 runs (141 to 149 atoms): 66 to 222 s each on 16 vCPUs (AMD EPYC, Intel Xeon).", "rev-vdW-DF2 force constants of an adsorbate by finite differences in our DFT code, 2 runs (149 atoms): 667 to 1,474 s each on 16 vCPUs (AMD EPYC, Intel Xeon).", "rev-vdW-DF2 relaxation with a molecule's height held in our DFT code, with the learned potential PET-MAD choosing the steps, 2 runs (149 atoms): 322 to 470 s each on 16 vCPUs (Intel Xeon)."]}